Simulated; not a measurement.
{"material": "amorphous SiO₂/largely crystalline HfO₂ with an oxide layer of 75% Na and 25% Ta", "family": "dipole layers between amorphous silica and largely crystalline hafnia", "design": {"dopant": "Na", "codopant": "Ta", "share": 25}, "added_cations_1e14_per_cm2": {"Na": 5.44, "Ta": 1.81}, "method": "Learned potentials made this structure. NEP89 quenched the two films, and PET-MAD relaxed them, and then, with every mass set to 25 u, melted the middle of the stack at 5000 K, held it at 3200 K for 4.5 ps, cooled it to 1400 K in 9 ps and then to 100 K, and relaxed it. r²SCAN at 500 eV (PAW, Γ point, dipole correction) then relaxed it for up to 12 steps, towards 0.12 eV/Å. Atoms tagged 0 stayed where the potentials put them, and those tagged 2 moved as one body. The undoped stacks' and crystalline oxides' values were calculated beforehand in the DFT code, with the same PAW files. A threshold shift is the vacuum step of a blank, which is the same stack with a layer of HfO₂, less this stack's.", "check_against_measurements": "This method missed its check: for six elements, differences between mean shifts were 0.32 V off, where 0.25 was allowed and predicting no change gives 0.44. That supports a large change's direction, and not its size. The other quantities are unchecked. No measured shift was compared for Na.", "limits": "There is no silicon channel, gate metal or fixed charge, and the layer was put at the interface by hand. The potentials have no explicit long-range electrostatics. PET-MAD's energies favour large dipoles more than r²SCAN's do, so it probably exaggerates differences between layers. The slab's free faces can set its gap. The melt's height is fixed by an assumed volume for each oxide, which the added thickness mostly repeats.", "note": "This is one small glass. Its step scatters from glass to glass by 0.6 to 1.2 V, depending on the layer, so only the mean of many is a prediction. A state's shares are as the DFT code divides it among the atoms, and another division would give other shares.", "zero_of_the_shifts": "The blank only adds HfO₂ to HfO₂, which should shift nothing, yet its vacuum step lies 0.26 ± 0.05 V from that of the stack with no layer, for an unknown cause. So the zero of these shifts is unsure by about that much, and those from the blank were mostly more negative than the measured ones.", "threshold_shift_of_all_cells_V": {"mean": -1.334, "standard_error": 0.088, "cells": 127, "mean_from_the_stack_with_no_layer": -1.066}, "r2SCAN": {"vacuum_step_hafnia_less_silica_eV": -1.279, "slab_gap_eV": 4.178, "highest_filled_state_shares": {"O": 0.94, "Si": 0.05, "Hf": 0.0, "Na": 0.01, "Ta": 0.0}, "lowest_empty_state_shares": {"O": 0.41, "Si": 0.0, "Hf": 0.58, "Na": 0.01, "Ta": 0.0}, "threshold_shift_V": -0.292, "largest_force_left_eV_per_angstrom": 0.096, "dopants": {"Na": {"effective_coordination_number": 3.27, "oxygen_bond_angstrom": 2.32, "share_of_its_oxygens_on_Si": 0.76, "share_of_its_oxygens_on_Hf": 0.18}, "Ta": {"effective_coordination_number": 4.39, "oxygen_bond_angstrom": 1.902, "share_of_its_oxygens_on_Si": 0.22, "share_of_its_oxygens_on_Hf": 0.44}}, "Si_O_Si_bridges": 44, "oxygens_on_one_Si": 8, "O_O_bonds": 0}, "structure_from_the_learned_potentials": {"cell_angstrom": [10.5, 10.5, 29.0], "elements": "O Si Si O O Si Si O O Si O O O O O O Si Si O O O O O Si O O O O O Si O O Si Si Si O O O O O Si O Si O O Si O Si O O O O O O Si Si Si O Si O Si O O O O O Si Si Si O O O O O O O Hf O O Hf Hf O Hf O Hf O O Hf O O O Hf O O Hf O Hf O O Hf O O O O Hf O O O Hf Hf O O O Hf O Hf O Hf O O O Hf O Hf O Hf O O O Hf O O Hf O O Hf O Hf O O O Hf O O Na O Na Na Ta O Ta O Na O O Na O O Na O", "tags": "0111011010010010000011001111000001011000110100110100011000110100110110001221211212112121121222211112112222122112222121112112211212111221221121221111111111111111", "positions_angstrom": [[3.617, 1.126, 7.581], [10.481, 2.774, 11.049], [8.2, 1.216, 12.032], [8.033, 0.874, 10.444], [2.63, 7.328, 5.754], [7.252, 6.576, 11.849], [2.666, 1.848, 11.651], [6.095, 4.151, 5.991], [8.12, 5.596, 10.895], [1.507, 3.139, 6.377], [9.418, 0.23, 6.208], [1.723, 8.071, 10.143], [2.141, 4.634, 6.138], [0.182, 6.115, 6.2], [6.064, 2.978, 10.395], [10.441, 2.784, 6.044], [6.279, 2.517, 6.181], [1.749, 6.162, 6.53], [7.219, 9.412, 7.059], [8.988, 1.961, 8.131], [2.248, 0.582, 12.473], [9.331, 2.412, 12.174], [2.459, 2.173, 5.48], [8.832, 9.543, 7.16], [5.689, 4.153, 12.819], [4.244, 8.867, 11.004], [9.327, 8.102, 14.147], [2.096, 7.103, 12.686], [9.32, 8.074, 6.764], [2.61, 7.685, 8.85], [4.846, 8.746, 6.521], [6.202, 2.205, 7.78], [6.778, 5.261, 6.981], [9.131, 8.824, 12.711], [9.443, 6.507, 7.136], [0.027, 1.394, 10.128], [4.933, 0.415, 14.815], [1.699, 2.822, 7.972], [9.465, 6.393, 8.767], [7.808, 2.2, 5.729], [9.824, 8.498, 15.712], [5.769, 6.699, 11.182], [3.26, 8.761, 6.297], [0.134, 6.243, 11.162], [5.09, 1.649, 5.465], [9.194, 1.832, 6.506], [2.834, 1.546, 10.028], [1.087, 7.5, 11.561], [9.324, 9.931, 8.659], [10.012, 4.0, 10.105], [3.969, 6.852, 9.163], [2.619, 8.9, 7.775], [6.53, 4.688, 8.481], [0.052, 8.757, 11.916], [5.678, 2.82, 11.964], [3.077, 2.262, 8.608], [6.088, 8.315, 7.427], [6.265, 6.781, 6.937], [9.561, 5.571, 10.174], [1.465, 3.003, 11.68], [3.602, 1.123, 5.95], [4.143, 2.322, 12.107], [8.343, 5.433, 6.637], [1.749, 6.509, 8.137], [8.705, 10.401, 12.831], [9.5, 7.181, 16.66], [5.746, 3.326, 8.858], [9.187, 0.901, 9.322], [4.979, 7.765, 10.189], [5.972, 8.356, 9.06], [3.092, 10.142, 5.447], [4.138, 3.494, 8.708], [6.585, 1.208, 17.618], [0.294, 7.968, 21.529], [0.343, 9.719, 23.484], [9.459, 9.538, 19.157], [1.709, 9.717, 22.009], [4.021, 7.922, 17.876], [6.66, 2.616, 19.914], [6.958, 2.71, 22.028], [0.12, 7.927, 19.445], [5.546, 0.965, 21.539], [8.003, 2.804, 18.363], [4.162, 2.614, 19.365], [9.549, 4.461, 23.12], [4.526, 5.898, 14.755], [8.401, 9.715, 23.549], [0.028, 4.509, 19.365], [0.839, 8.985, 15.592], [8.069, 4.46, 21.741], [3.935, 4.622, 17.885], [6.957, 6.211, 22.027], [3.144, 9.715, 23.544], [8.403, 6.214, 23.549], [1.708, 2.716, 22.007], [6.7, 4.388, 18.039], [5.48, 7.945, 19.38], [1.631, 0.955, 17.985], [8.725, 9.615, 16.163], [6.961, 9.712, 22.023], [1.404, 9.74, 19.902], [4.129, 9.683, 19.796], [5.587, 2.71, 23.5], [5.542, 4.46, 21.541], [1.707, 6.217, 22.009], [2.824, 7.967, 21.725], [9.194, 4.343, 17.771], [8.072, 7.962, 21.736], [9.548, 7.963, 23.119], [5.308, 4.487, 19.428], [6.69, 6.222, 19.793], [5.543, 7.956, 21.541], [8.402, 2.71, 23.553], [9.55, 0.964, 23.118], [5.588, 6.209, 23.5], [2.769, 9.635, 18.321], [0.292, 4.466, 21.528], [5.302, 0.891, 19.413], [9.16, 1.176, 17.919], [1.542, 7.929, 18.044], [0.345, 2.716, 23.485], [2.638, 2.914, 18.043], [6.698, 9.832, 19.762], [4.291, 4.464, 23.122], [5.587, 9.713, 23.49], [2.815, 6.253, 18.384], [1.442, 6.172, 19.923], [2.826, 0.965, 21.723], [9.417, 2.787, 19.803], [4.291, 7.963, 23.122], [4.188, 6.258, 19.815], [9.423, 6.328, 19.335], [0.126, 1.015, 19.365], [2.822, 4.469, 21.725], [0.344, 6.214, 23.486], [7.932, 9.95, 17.897], [0.297, 0.97, 21.527], [4.292, 0.963, 23.12], [4.25, 0.427, 17.628], [1.408, 2.76, 19.801], [8.074, 0.963, 21.733], [7.955, 6.131, 17.765], [3.145, 2.716, 23.536], [3.145, 6.218, 23.541], [1.484, 0.395, 14.585], [7.006, 8.028, 17.937], [2.483, 7.546, 14.791], [1.496, 10.172, 10.524], [5.008, 1.604, 16.111], [3.297, 2.387, 16.192], [6.049, 4.978, 14.629], [7.236, 6.028, 13.359], [3.883, 5.793, 12.418], [1.442, 4.582, 17.884], [5.901, 3.177, 15.421], [9.151, 5.892, 14.637], [6.741, 1.707, 12.545], [7.972, 8.048, 11.883], [4.489, 10.185, 12.712], [7.268, 5.672, 15.905]]}, "structure_after_r2SCAN": {"cell_angstrom": [10.5, 10.5, 29.0], "elements": "O Si Si O O Si Si O O Si O O O O O O Si Si O O O O O Si O O O O O Si O O Si Si Si O O O O O Si O Si O O Si O Si O O O O O O Si Si Si O Si O Si O O O O O Si Si Si O O O O O O O Hf O O Hf Hf O Hf O Hf O O Hf O O O Hf O O Hf O Hf O O Hf O O O O Hf O O O Hf Hf O O O Hf O Hf O Hf O O O Hf O Hf O Hf O O O Hf O O Hf O O Hf O Hf O O O Hf O O Na O Na Na Ta O Ta O Na O O Na O O Na O", "tags": "0111011010010010000011001111000001011000110100110100011000110100110110001221211212112121121222211112112222122112222121112112211212111221221121221111111111111111", "positions_angstrom": [[3.617, 1.126, 7.581], [10.439, 2.819, 11.02], [8.151, 1.308, 12.008], [8.022, 0.917, 10.43], [2.63, 7.328, 5.754], [7.239, 6.731, 11.791], [2.661, 2.01, 11.66], [6.095, 4.151, 5.991], [7.995, 5.712, 10.792], [1.507, 3.139, 6.377], [9.418, 0.23, 6.208], [1.644, 8.041, 10.101], [2.141, 4.634, 6.138], [0.182, 6.115, 6.2], [6.075, 3.012, 10.391], [10.441, 2.784, 6.044], [6.279, 2.517, 6.181], [1.749, 6.162, 6.53], [7.219, 9.412, 7.059], [8.988, 1.961, 8.131], [2.33, 0.75, 12.533], [9.291, 2.49, 12.152], [2.459, 2.173, 5.48], [8.832, 9.543, 7.16], [5.781, 4.341, 12.752], [4.09, 9.004, 10.813], [9.318, 8.289, 14.157], [2.017, 7.168, 12.65], [9.32, 8.074, 6.764], [2.61, 7.685, 8.85], [4.846, 8.746, 6.521], [6.202, 2.205, 7.78], [6.778, 5.261, 6.981], [9.119, 8.955, 12.679], [9.443, 6.507, 7.136], [0.028, 1.423, 10.135], [4.839, 0.803, 14.576], [1.699, 2.822, 7.972], [9.465, 6.393, 8.767], [7.808, 2.2, 5.729], [9.716, 9.003, 15.628], [5.702, 6.91, 11.271], [3.26, 8.761, 6.297], [-0.008, 6.304, 11.22], [5.09, 1.649, 5.465], [9.194, 1.832, 6.506], [2.854, 1.607, 10.06], [0.992, 7.547, 11.53], [9.324, 9.931, 8.659], [9.937, 4.05, 10.102], [3.969, 6.852, 9.163], [2.619, 8.9, 7.775], [6.53, 4.688, 8.481], [0.037, 8.86, 11.888], [5.676, 2.978, 11.957], [3.077, 2.262, 8.608], [6.088, 8.315, 7.427], [6.265, 6.781, 6.937], [9.48, 5.613, 10.18], [1.412, 3.104, 11.652], [3.602, 1.123, 5.95], [4.09, 2.637, 12.087], [8.343, 5.433, 6.637], [1.749, 6.509, 8.137], [8.66, 10.511, 12.826], [9.42, 7.878, 16.844], [5.746, 3.326, 8.858], [9.2, 0.902, 9.325], [4.921, 7.845, 10.162], [5.972, 8.356, 9.06], [3.092, 10.142, 5.447], [4.138, 3.494, 8.708], [6.359, 1.615, 17.354], [0.026, 8.437, 21.201], [0.075, 10.188, 23.156], [9.207, 10.035, 18.899], [1.441, 10.187, 21.681], [3.799, 8.39, 17.53], [6.409, 3.064, 19.588], [6.69, 3.18, 21.7], [-0.173, 8.353, 19.036], [5.278, 1.435, 21.211], [7.776, 3.268, 18.042], [3.914, 3.066, 19.03], [9.281, 4.931, 22.792], [4.521, 6.213, 14.528], [8.134, 10.184, 23.221], [-0.195, 4.952, 19.048], [0.71, 9.561, 15.493], [7.801, 4.93, 21.413], [3.705, 5.07, 17.562], [6.69, 6.681, 21.699], [2.876, 10.185, 23.216], [8.135, 6.684, 23.221], [1.44, 3.186, 21.678], [6.476, 4.882, 17.816], [5.197, 8.443, 19.062], [1.386, 1.429, 17.628], [8.527, 10.087, 15.869], [6.693, 10.182, 21.695], [1.144, 10.215, 19.554], [3.864, 10.143, 19.478], [5.32, 3.18, 23.172], [5.274, 4.93, 21.213], [1.44, 6.687, 21.681], [2.556, 8.437, 21.397], [8.967, 4.832, 17.462], [7.804, 8.432, 21.408], [9.28, 8.433, 22.791], [5.033, 4.927, 19.125], [6.431, 6.722, 19.495], [5.275, 8.426, 21.212], [8.134, 3.18, 23.225], [9.282, 1.433, 22.79], [5.32, 6.678, 23.172], [2.5, 10.096, 17.997], [0.024, 4.935, 21.2], [5.062, 1.345, 19.119], [8.932, 1.644, 17.597], [1.359, 8.378, 17.765], [0.077, 3.186, 23.157], [2.41, 3.371, 17.695], [6.445, 10.296, 19.465], [4.023, 4.934, 22.793], [5.319, 10.182, 23.162], [2.588, 6.709, 18.06], [1.191, 6.62, 19.575], [2.558, 1.434, 21.395], [9.168, 3.248, 19.483], [4.023, 8.433, 22.793], [3.942, 6.724, 19.488], [9.152, 6.72, 19.196], [-0.117, 1.468, 19.035], [2.554, 4.939, 21.397], [0.076, 6.684, 23.158], [7.707, 10.402, 17.604], [0.029, 1.44, 21.199], [4.024, 1.433, 22.792], [4.009, 0.883, 17.331], [1.175, 3.225, 19.46], [7.807, 1.432, 21.405], [7.678, 6.625, 17.685], [2.877, 3.185, 23.208], [2.877, 6.687, 23.213], [1.486, 1.022, 14.649], [6.735, 8.516, 17.651], [2.446, 8.16, 14.538], [1.889, 10.123, 10.614], [4.83, 2.003, 15.859], [3.116, 2.819, 15.84], [6.056, 5.316, 14.525], [7.352, 6.192, 13.294], [3.728, 5.768, 12.409], [1.21, 5.026, 17.531], [5.91, 3.542, 15.368], [9.214, 6.113, 14.803], [6.689, 1.803, 12.524], [7.978, 8.19, 11.817], [4.565, 10.335, 12.548], [7.178, 6.191, 15.782]]}, "run_times": ["melt and quench of 2 cells with the learned potential PET-MAD, 64 runs (160 atoms): 1,994 to 6,026 s each on 4 vCPUs (AMD EPYC, Intel Xeon).", "r²SCAN relaxation, 127 runs (160 atoms): 106 to 1,113 s each on 16 vCPUs (AMD EPYC, Intel Xeon).", "HSE06 single point, 4 runs (160 atoms): 590 to 739 s each on 16 vCPUs (AMD EPYC, Intel Xeon)."]}